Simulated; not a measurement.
{"formula": "Nb2Mn3Ge", "space_group": "R-3m", "property": "magnetocrystalline anisotropy and orbital moments", "method": {"name": "r²SCAN with spin–orbit coupling, in the projected form, by second variation, summed by tetrahedra, without the spins' canting", "program": "dft", "known_error": "On 20 ferromagnetic metals in our tests, given their measured structures and orders, it had the measured easy direction for 16 and the anisotropy constant within a factor of two for 10, but another order can reverse its sign. r²SCAN has no unique form for spins that can tilt. On 60 random magnets with small cells, in the DFT code but with smearing, older PAW data and coarser k-meshes, the spin–orbit part in its multicollinear form, which we trust less, differed from the projected form's by a median of 21%, and had the other sign for 6."}, "notes": ["The anisotropy is for 0 K, and includes the dipolar energy. We haven't tested the orbital moments against measurements.", "The remaining notes are on the crystal's structure and ground state.", "r²SCAN can give a metal moments that are too large, or that the real one lacks, and can choose the wrong order."], "caution": "The crystal's structure or ground state is in some doubt; see the notes after the results.", "structure": {"cell": {"a": 4.962, "c": 12.439}, "sites": [["Nb", "6c", 0, 0, 0.3747], ["Mn", "9d", 0.5, 0, 0.5], ["Ge", "3a", 0, 0, 0]], "relaxed_in": "r²SCAN", "starting_structure": "a calculated one from the Alexandria database"}, "values": {"anisotropy_constant_MJ_per_m3": 0.35, "anisotropy_energy_meV_per_magnetic_atom": 0.065, "easy_axis": "[0.12 0.25 1]", "hard_axis": "[0.50 1 −0.03]", "direction_is_clear_of_the_k_point_error": true, "orbital_moments_μB": {"spins along [0.12 0.25 1]": {"Nb": -0.005, "Mn": 0.005}, "spins along a": {"Nb": -0.002, "Mn": 0.011}}}, "ground_state": {"method": "r²SCAN", "program": "dft", "energy_above_hull_meV_per_atom": 35, "magnetic_order": "antiferromagnetic", "kind_of_order_is_decided_in_this_method": false}, "notes_on_the_results": {"notes": ["In the calculated order, spins are opposed in 2/3 of the Mn–Mn pairs at 2.48 Å. The real crystal's pattern can be another.", "Spin–orbit coupling is added to the collinear state by second variation. In r²SCAN the spin moments within atomic spheres are Nb ±0.19; Mn ±2.96 and ±2.93 μB.", "The easiest direction is [0.12 0.25 1]. Spins along a cost 0.065 meV per magnetic atom more, and along [0.50 1 −0.03], the hardest, 0.131. The barrier between the first two is K = 0.353 MJ/m³, to within about 0.015 from the k-points and how they are summed. The order has less symmetry than the crystal, and this is for the domain whose spins are reversed by the shortest step along [110] and kept by that along a.", "In meV per magnetic atom, the energy along a less that along [0.12 0.25 1] is made of +0.004 from spin–orbit coupling in second variation with smearing, +0.001 from removing the smearing and +0.060 from the dipolar fields between the atoms (without a sample's shape). Half the change in each element's spin–orbit energy is Nb +0.000, Mn −0.011, Ge +0.014. That splits what two elements cause together equally between them, and would add up to the first part if second order were exact.", "Orbital moments are means over a site's atoms, projected on orthogonalised (Löwdin) atomic orbitals, in second variation, and positive where parallel to the atom's spin.", "The dipolar part is summed over the spin density of the run without spin–orbit coupling. It leaves out each atom's field on itself, taking an atom to be all the points that lie nearest to it. With touching spheres as the atoms, it would be +0.061 meV per magnetic atom, in place of +0.060.", "In its projected form, r²SCAN sees the spin density only along the direction that is being tested, so a tilt of the spins away from that direction has no exchange field. Symmetry lets the spins cant when they lie along some of these directions. The projected form leaves out the energy of that canting, which can exceed the whole anisotropy, and reverse its sign.", "The finest k-mesh has 1,728 points. The directions' energies are summed on it by tetrahedra, which have no smearing but converge more slowly with the k-mesh. The density, the spin and orbital moments and the elements' shares have a Gaussian smearing of 0.1 eV. The PAW data and the cutoff, of 528 eV, are the defaults of the DFT code.", "The remaining notes are on the crystal's structure and ground state.", "Another structure of this formula, one built by analogy with a form of Nb₂Co₃Ge, in space group P6_3/mmc, lies 19 meV per atom below the crystal.", "The magnetic order is undecided, since the runs disagree on how the lowest states rank.", "A non-collinear magnetic order, of which none was calculated, is likely to be lower.", "In its magnetic order, a distortion strains the crystal by up to 0.9% and shifts atoms by up to 0.09 Å, which is averaged out in the structure that is given."]}, "run_times": {"this_property": ["r²SCAN single point (12 atoms, 216 k-points, spin-polarised): 42 s on 8 vCPUs (Intel Xeon).", "NumPy and SciPy, dipolar sum over the spin density: 4 s on 8 vCPUs (Intel Xeon).", "r²SCAN single point with force-theorem magnetic anisotropy, continued from the converged state (12 atoms, 216 k-points, 1,728-point k-mesh for the non-self-consistent bands, spin-polarised): 10 min on 8 vCPUs (Intel Xeon).", "Together these used 89 vCPU-minutes."]}}